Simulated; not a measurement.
{"property": "core-level binding energies and their shifts (XPS)", "surface": "α-cristobalite SiO₂(101) with 2.4 OSiMe₃ and 2.4 OH per nm²", "species": "InMe3 (trimethylindium), adsorbed whole. Its In is bonded to 1 O of the surface.", "structure_from": "r²SCAN+rVV10 in our DFT code relaxed it, after a search with a learned potential. It's the lowest structure found in which the adsorbate stays whole, and its reactions, which may lead lower, weren't searched for. In that functional it lies at -0.72 eV from the clean slab and the free adsorbate.", "series": ["Core levels after adsorption of the compounds MMe3 on α-cristobalite SiO₂(101) with 2.4 OSiMe₃ and 2.4 OH per nm², changing the central atom M", "Core levels after adsorption of InMe3 on the metals, nitrides and oxides that meet in selective deposition, changing the surface", "Core levels after adsorption of InMe3 on α-cristobalite SiO₂(101), changing how the surface is ended"], "slab": "The slab was cut from the bulk crystal, with two sheets of tetrahedra. Its lowest layers are held at the bulk's places, and their cut bonds are capped with H. Its top was annealed with the learned potential PET-MAD-S 1.6, and r²SCAN+rVV10 then chose among several forms. SiMe₃ took the place of H in half of the silanols. Here its cell has 64 O, 36 Si, 57 H, 15 C and In in all, on 1.63 nm², which makes 0.61 of the added species per nm². The groups are crowded, and this is one of several ways to place them.", "definition": "A binding energy is the energy that takes one electron out of that atom's core shell, with the other electrons relaxed and the nuclei held, as in the main line of an X-ray photoelectron spectrum (XPS). It counts from the clean face's vacuum level, with the substrate's own lines held where they are on the clean face, as spectra are aligned in practice. A measured spectrum counts from the sample's Fermi level, and so lies several eV lower, so it's the distances between the lines here, the substrate's included, that compare with one. A shift is this line less the other, so that a positive one is a higher binding energy. Its initial-state part is the change in the depth of the shell's Kohn–Sham level without a hole, and its final-state part is the rest, which is negative where the hole is better screened. Satellites, multiplets and vibrations are left out.", "method": "Plane-wave PAW DFT in VASP 6.6.1, in r²SCAN, HSE06 and PBEsol, all on that one structure, with a cutoff of 450 eV, real-space projectors, Gaussian smearing of 0.05 eV, the Γ point, and the Coulomb kernel cut off across the vacuum. The PAW files are O, Si_GW, H, C and In_d. Each energy is the difference of two self-consistent total energies, with and without the hole (ΔSCF). The hole is spherical and has no spin, and the rest of the core is frozen. The runs have no spin. The electron leaves the slab. Our own classical correction turns the thin slab, with a hole in every cell, into a thick solid with one hole. It treats the hole as a charge in a layered dielectric (after Komsa and Pasquarello, Phys. Rev. Lett. 110, 095505, 2013), whose permittivity is the slab's own answer to a field in r²SCAN. With a hole the bands' fillings are held, with few or no empty bands, so VASP's warnings of too few bands and of their order are expected. The energy is minimised until a step gains under 3 meV, or for at most 16 steps (twice, if those still gain over 30), in PBEsol from the ground state's orbitals, and then in each other functional from the last one's. That aims at the state which grows out of the ground state, though where the hole pulls an empty level down, electrons can drift into it. Charges are Bader's, from critic2, and count the hole's own. They're only a rough guide to a shift, since a hole makes its atom's basin swell, and the border between two atoms of one element moves easily. So a species' gain of Bader electrons overstates what the hole draws from the slab, most of all where its atom is bonded to the surface. A bond here is a distance within about 0.4 Å of the sum of two covalent radii.", "scale": "The calculation gives only differences, so each functional is made to match one measured line of each element, which no shift depends on: In 3d5/2 at 443.9 eV from the Fermi level in indium (as given by the X-Ray Data Booklet), with HSE06 made to match r²SCAN on InMe3 gas instead; C 1s at 290.84 eV in CH4 gas (as given by Wang and Chong, 2025); O 1s at 539.9 eV in H2O gas (as given by Ozaki et al., 2016); Si 2p3/2 at 107.1 eV in SiH4 gas (our estimate from the 107.3 eV that Ozaki et al., 2016 give for Si 2p, which we take for the doublet's centre). ", "known_errors": "Our lab check was on OH, water and small molecules on oxides, half of them on TiO₂. r²SCAN missed 14 measured shifts between two lines of one element in one sample by 0.30 eV on average, or 11% of their mean size (HSE06 by 0.31 eV and PBEsol by 0.29 eV), and by 1.1 at most, and had the right sign in 14 of the 14 of 0.2 eV or more. It missed 4 distances between lines of unlike elements by 0.34 eV on average, or 0.16% (HSE06 by 0.26 eV and PBEsol by 0.53 eV), and by 0.5 at most. That met our own marks. It had no case like this one, with such a species on this sort of substrate, so these values' errors may be larger. The scale of In is set in a metallic crystal, and carries over to other materials less well. On such scales r²SCAN's binding energies of gases were off from measurements by -0.1 to +0.1 eV for Sn, -1.2 to -0.3 eV for Ti, -1.1 to -0.3 eV for Cr, +0.3 to +0.4 eV for Fe and +0.2 to +0.9 eV for Co (at most 0.3%), and no other element was tested. A distance between such a line and another element's has that error too, and shifts between like compounds should be surer. On the molecules by which we chose the PAW files, r²SCAN's shifts differed on average from those of all-electron PySCF, whose whole core relaxes, by 0.04 eV for In (2%; 3 molecules; 0.08 eV in the final-state part alone), 0.05 eV for C (1%; 10 molecules; 0.03 eV in the final-state part alone), 0.03 eV for O (2%; 8 molecules; 0.05 eV in the final-state part alone) and 0.18 eV for Si (7%; 6 molecules; 0.11 eV in the final-state part alone). In tests on a few insulators and semiconductors, a line moved by 0.03 eV on average and 0.16 at most with the holes twice as far apart, at the same coverage (21 holes, in PBEsol); by 0.03 eV on average and 0.10 at most with a thicker slab (9 holes, in PBEsol); by 0.01 eV on average and 0.08 at most with a finer k-mesh (15 holes, in PBEsol); by 0.03 eV on average and 0.13 at most with a cutoff of 600 eV and exact projectors (9 holes, in r²SCAN). Between our thin slabs of one compound, the distance of the substrate's own lines from each other varies by up to about 0.4 eV (0.7 in SrTiO₃). No shift of a surface species from a free molecule was checked against measurements, and such a one also has the error of the face's vacuum level. The lines are for this coverage, and include the field of the species in the other cells. In three PBEsol tests outside metals, a quarter of the coverage moved a line by 0.14 to 0.37 eV, or 14 to 27% of the species' change to the vacuum level. A line also depends on its structure: bonds 0.02 Å shorter moved one molecule's Hf 4f by 0.22 eV.", "substrate": {"about": "Its own lines are of a hole on one atom near the clean slab's middle, which is only 7 Å under its outermost atoms, moved by their initial-state shifts to the mean of that element's atoms there.", "binding_energy_eV": {"Si 2p3/2": {"r²SCAN": 107.84, "HSE06": 107.87, "PBEsol": 107.58}, "O 1s": {"r²SCAN": 537.27, "HSE06": 537.23, "PBEsol": 537.22}}, "electronic_permittivity_in_the_slab's_middle_in_r²SCAN": 2.2, "change_of_the_vacuum_level_from_the_clean_face's_in_r²SCAN_eV": 0.23}, "lines": [{"line": "In 3d5/2", "atom": "In1", "which_is": "In in InMe3, bonded to 3 C, and to O of the surface", "atoms_like_it_with_itself": 1, "bond_lengths_ang": {"C": [2.17, 2.17, 2.19], "surface O": [2.42]}, "height_over_the_clean_face's_outermost_heavy_atom_ang": -1.3, "binding_energy_eV": {"r²SCAN": 448.7, "HSE06": 448.67, "PBEsol": 448.65}, "shifts": [{"from": "free InMe3's In bonded to 3 C", "eV": {"r²SCAN": -1.8, "HSE06": -1.82, "PBEsol": -1.86}, "initial-state_part_in_r²SCAN_eV": -0.84, "final-state_part_in_r²SCAN_eV": -0.96}], "in_r²SCAN": {"bader_charge_without_and_with_the_hole_e": [1.25, 1.62], "species'_gain_of_bader_electrons_with_the_hole": 0.13, "correction_for_the_hole's_images_already_included_eV": 2.16}}, {"line": "C 1s", "atom": "C2", "which_is": "C in InMe3, bonded to 3 H and In", "atoms_like_it_with_itself": 3, "bond_lengths_ang": {"H": [1.09, 1.09, 1.09], "In": [2.19]}, "height_over_the_clean_face's_outermost_heavy_atom_ang": -1.1, "binding_energy_eV": {"r²SCAN": 287.91, "HSE06": 287.92, "PBEsol": 287.98}, "shifts": [{"from": "free InMe3's C bonded to 3 H and In", "eV": {"r²SCAN": -1.44, "HSE06": -1.47, "PBEsol": -1.49}, "initial-state_part_in_r²SCAN_eV": -0.51, "final-state_part_in_r²SCAN_eV": -0.93}], "in_r²SCAN": {"bader_charge_without_and_with_the_hole_e": [-0.34, -1.23], "species'_gain_of_bader_electrons_with_the_hole": 0.11, "range_of_the_like_atoms'_initial-state_shifts_from_this_one_eV": [-0.31, 0.01], "correction_for_the_hole's_images_already_included_eV": 2.17}}, {"line": "O 1s", "atom": "O3", "which_is": "surface O bonded to H and Si, and to In of the species", "atoms_like_it_with_itself": 1, "bond_lengths_ang": {"H": [0.97], "Si": [1.65], "species In": [2.42]}, "height_over_the_clean_face's_outermost_heavy_atom_ang": -3.4, "binding_energy_eV": {"r²SCAN": 538.24, "HSE06": 538.19, "PBEsol": 538.11}, "shifts": [{"from": "the substrate's own line", "eV": {"r²SCAN": 0.97, "HSE06": 0.96, "PBEsol": 0.89}, "initial-state_part_in_r²SCAN_eV": 0.84, "final-state_part_in_r²SCAN_eV": 0.13}], "in_r²SCAN": {"bader_charge_without_and_with_the_hole_e": [-1.48, null], "correction_for_the_hole's_images_already_included_eV": 2.08}}], "agreement_of_the_functionals": {"shifts_whose_sign_they_agree_on": 3, "shifts_whose_sign_they_disagree_on": 0, "their_mean_span": "0.06 eV, or 4% of the shifts' mean size"}, "clean_face's_top_atoms'_binding_energies_in_r²SCAN_eV": ["C bonded to 3 H and Si, 0.0 Å deep: 289.00", "O bonded to H and Si, 3.3 Å deep: 537.76", "O bonded to 2 Si, 2.7 Å deep: 536.72", "C bonded to 3 H and Si, 0.8 Å deep: 288.84", "C bonded to 3 H and Si, 1.9 Å deep: 288.60"], "structure": {"about": "In Å, with z along the outward normal. The atoms with lines are numbered, and the rest of the species and the slab's nearest atoms follow.", "cell_ang": [[12.857, 0.0, 0.0], [-2.052, 12.692, 0.0], [0.0, 0.0, 23.0]], "atoms": ["In1 0.00 0.00 0.00", "C2 2.09 -0.63 0.14", "O3 0.35 1.14 -2.10", "C -0.88 1.75 0.93", "H -0.71 2.62 0.29", "H -0.42 1.97 1.90", "H -1.95 1.64 1.08", "C -1.15 -1.60 -0.90", "H -1.51 -1.31 -1.89", "H -2.02 -1.91 -0.32", "H -0.47 -2.44 -1.01", "H 2.67 -0.04 -0.58", "H 2.56 -0.50 1.12", "H 2.14 -1.69 -0.12", "H 0.06 2.06 -2.09", "Si 0.47 0.43 -3.59", "H 3.64 -1.55 -1.68", "H -2.96 -0.58 1.04", "H -3.71 -3.38 -0.25", "H -0.52 -3.24 1.15", "H 2.29 -4.08 0.05", "O -3.31 -0.27 -3.13", "H 1.97 2.00 0.56", "H 4.39 1.02 1.75", "O 0.35 -3.50 -3.09", "H 0.21 4.58 1.64", "O 4.28 1.78 -1.39", "O -1.32 -4.86 -1.46", "O 1.19 -0.99 -3.37", "H 5.17 -0.58 -0.05", "O 1.35 1.40 -4.54", "O -0.98 0.20 -4.25", "C -3.98 -0.84 1.32", "Si -1.02 -4.36 -2.95", "H 1.85 3.46 -0.43", "O -2.21 -3.46 -3.56", "H -4.00 -1.87 1.67", "H 1.07 -4.86 -0.96"]}, "run_times": ["the ground state of a slab in VASP, in PBEsol and then r²SCAN and then HSE06, with its answer to a field (173 atoms): 1,750 s on 16 vCPUs (AMD EPYC).", "a core hole of a slab in VASP, in PBEsol and then r²SCAN and then HSE06, 3 runs (173 atoms): 723 to 1,226 s each on 16 vCPUs (AMD EPYC)."]}